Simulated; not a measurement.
{"formula": "BaSr2LaPd", "space_group": "P4/mmm", "property": "electric field gradients and quadrupole couplings", "method": {"name": "r²SCAN", "program": "our DFT code", "known_error": "In our tests on 74 crystals, 83 quadrupole couplings of various elements lay typically 10% from the measured ones, and within 25% four times in five, though small ones can be far off."}, "notes": ["The gradients are for atoms at rest. Vzz is the tensor's principal value of largest size. A coupling is the size of eQVzz/h, for the isotope's tabulated quadrupole moment Q (Stone, IAEA, INDC(NDS)-0833, 2021).", "The gradient at Pd is what is left of large parts that cancel. In our repeats of gradients over 0.3 × 10²¹ V/m² that passed our other checks, our DFT code's and VASP's sizes differed by over a quarter at 3 of 36 sites of Pd and 12 of 55 of Pt."], "caution": "Some of these results are doubtful; see the notes after them.", "values": {"sites": {"Ba": {"Vzz_1e21_V_per_m2": 1.69, "asymmetry": 0.0, "isotope": "137Ba", "quadrupole_coupling_size_MHz": 9.67, "highest_NQR_line_MHz": 4.84}, "Sr": {"Vzz_1e21_V_per_m2": -9.45, "asymmetry": 0.15, "isotope": "87Sr", "quadrupole_coupling_size_MHz": 69.7, "highest_NQR_line_MHz": 11.6}, "La": {"Vzz_1e21_V_per_m2": -8.77, "asymmetry": 0.0, "Vzz_axis": "along c (towards a neighbouring Pd)", "isotope": "139La", "quadrupole_coupling_size_MHz": 43.7, "highest_NQR_line_MHz": 9.36}, "Pd": {"Vzz_1e21_V_per_m2": 16.1, "asymmetry": 0.0, "isotope": "105Pd", "quadrupole_coupling_size_MHz": 257, "highest_NQR_line_MHz": 77.2}}}, "structure": {"cell": {"a": 6.266, "c": 5.681}, "sites": [["Ba", "1a", 0, 0, 0], ["Sr", "2e", 0, 0.5, 0.5], ["La", "1c", 0.5, 0.5, 0], ["Pd", "1d", 0.5, 0.5, 0.5]], "relaxed_in": "r²SCAN", "starting_structure": "a calculated one from the Alexandria database"}, "ground_state": {"method": "r²SCAN", "program": "our DFT code", "energy_above_hull_meV_per_atom": 94, "magnetic_order": "none"}, "notes_on_the_results": {"notes": ["At Ba, Sr and Pd, a coarser mesh of k-points may change the gradient by up to a quarter, or by 0.04 × 10²¹ V/m² where it is small."]}, "run_times": {"this_property": ["Our DFT code, r²SCAN single point with electric field gradients, 2 runs (5 atoms): 10 s (784 k-points) and 18 s (1,764 k-points) on 4 vCPUs (AMD EPYC)."]}}